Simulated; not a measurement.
{"formula": "FrPu2Cl7", "space_group": "Cmmm", "property": "magnetic ground state among collinear orders", "method": {"name": "r²SCAN+rVV10", "program": "dft", "known_error": "On compounds of Ce, Yb and the actinides in our tests, it told rightly whether a magnet has a net moment or is an antiferromagnet in 29 of 41, and gave moments to 30 of 43 that have no magnetic order."}, "notes": ["The moments are spins alone, and a site's is that within a sphere whose radius is about 0.4 of its atom's shortest bond.", "The values with spin–orbit coupling rest on a further run, with no atom moved and the spins started along c. All the others leave it out. A small change in an actinide's spin doesn't show that the coupling matters little.", "Nearly all the compounds of Fr from which the hull is built are copies of like elements' compounds, so a missing competing phase is likelier than usual.", "A partly filled 5f shell has several states in r²SCAN, and a calculation can end in one that is up to 0.1 eV per atom above the lowest, with another gap and another ranking of the magnetic orders.", "The moments on plutonium are the spins alone, without the orbital moment, which opposes the spin and is usually as large or larger. The real moments on plutonium, and their order, may be quite different, or they may vanish. With five 5f electrons plutonium's real moment is about 1 μB at most, and with six it is zero, so a larger spin here doesn't mean a larger real moment.", "r²SCAN puts the filled 5f levels of plutonium too high and the empty ones too low, so the real gap may be much wider than r²SCAN's, as it was by 1.5 to 2 eV in our tests of three dioxides.", "With spin–orbit coupling a gap in r²SCAN+rVV10 is usually too narrow, so it needn't be nearer the real one than the gap without."], "caution": "Some of these results are doubtful; see the notes after them.", "structure": {"cell": {"a": 8.637, "b": 14.04, "c": 5.42}, "sites": [["Fr", "2a", 0, 0, 0], ["Pu", "4j", 0, 0.3044, 0.5], ["Cl", "2c", 0.5, 0, 0.5], ["Cl", "4i", 0, 0.2903, 0], ["Cl", "8q", 0.1877, 0.14, 0.5]], "relaxed_in": "r²SCAN+rVV10", "starting_structure": "a guess, made by putting other elements into another crystal's structure, with its cell estimated from like compounds, by learned potentials and a fit to DFT's volumes"}, "values": {"magnetic_order": "antiferromagnetic", "kind_of_order_is_decided_in_this_method": true, "net_moment_μB_per_formula_unit": 0.0, "site_moments_μB": {"Pu": [4.7, -4.7]}, "with_spin_orbit": {"sizes_of_spin_moments_μB": {"Pu": 4.53}}, "without_it_on_the_same_k_points": {"sizes_of_spin_moments_μB": {"Pu": 4.7}}, "list_of_orders": [{"order": "the ground state's order (spins opposed in half of the Pu–Pu pairs at 4.58 Å, all at 5.42 Å and none at 5.49 Å)", "energy_meV_per_magnetic_atom": -3.8}, {"order": "spins opposed in none of the Pu–Pu pairs at 4.58 Å, all at 5.42 Å and none at 5.49 Å", "energy_meV_per_magnetic_atom": -3.6}, {"order": "spins opposed in half of the Pu–Pu pairs at 4.58 Å, all at 5.42 Å and all at 5.49 Å", "energy_meV_per_magnetic_atom": -2.7}, {"order": "spins opposed in none of the Pu–Pu pairs at 4.58 Å, all at 5.42 Å and all at 5.49 Å", "energy_meV_per_magnetic_atom": -2.6}, {"order": "parallel spins", "energy_meV_per_magnetic_atom": 0}]}, "ground_state": {"method": "r²SCAN+rVV10", "program": "dft", "energy_above_hull_meV_per_atom": 25}, "notes_on_the_results": {"notes": ["By their coarse meshes of k-points, the list's energies can be several meV off.", "Spins are opposed in half of the Pu–Pu pairs at 4.58 Å and in all at 5.42 Å. The spins form (111) layers 1.7 to 2.7 Å apart, two up and two down. The pairs that Cl bridges at over 140° are Pu–Cl–Pu at 5.42 Å (172°), all opposed; and Pu–Cl–Pu at 5.49 Å (180°), all parallel.", "This is the lowest state found from 12 collinear starts. The list's distances and energies, per Pu, are from rougher runs with fewer k-points, on the structure relaxed from parallel spins. With the full k-points, and relaxed only where that promised a gain, this state lies 3.8 meV per Pu below parallel spins. Relaxing this order promised next to no gain, so its structure is the one to which the parallel start relaxed. The list leaves out further states, from +1.2 up."]}}